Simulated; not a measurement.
{"formula": "Y4CuTe2Se", "space_group": "P2/m", "property": "relaxed structure and formation energy", "method": {"name": "r²SCAN+rVV10", "program": "dft"}, "notes": ["A learned potential took the relaxation's first steps, and DFT finished it. No distortion of lower symmetry was looked for, except any that an order of spins or orbitals brings, so the crystal may be unstable against one.", "The values with spin–orbit coupling rest on a further run, with no atom moved. All the others leave it out.", "The hull is built from a list of measured and predicted phases of these elements, in the same method. Most of those were relaxed by a learned potential and then loosely by DFT, which in a few left the potential's cell as it was.", "In our tests the cohesive energies of 22 transition metals missed by 0.4 eV per atom on average, and a compound carries its elements' errors in proportion.", "The states at the Fermi level are averaged over about 0.1 eV.", "A label such as Y1 counts that element's sites, in the structure's order.", "The formation energy is relative to hcp Y (ferromagnetic in r²SCAN+rVV10, unlike the real metal; the moments lower that metal by about 40 meV per Y atom), fcc Cu, trigonal Te and trigonal Se.", "Our list of phases has no other structure of this formula, so none was compared."], "structure": {"cell": {"a": 7.359, "b": 4.076, "c": 7.387, "beta": 108.15}, "sites": [["Y", "2m", 0.2498, 0, 0.7775], ["Y", "2n", 0.2284, 0.5, 0.217], ["Cu", "1a", 0, 0, 0], ["Te", "1f", 0, 0.5, 0.5], ["Te", "1g", 0.5, 0, 0.5], ["Se", "1e", 0.5, 0.5, 0]], "relaxed_in": "r²SCAN+rVV10", "before_relaxation": {"source": "a calculated one from the Alexandria database", "space_group": "P2/m", "cell": {"a": 7.393, "b": 4.11, "c": 7.432, "beta": 108.24}, "sites": [["Y", "2m", 0.2524, 0, 0.7762], ["Y", "2n", 0.2297, 0.5, 0.2181], ["Cu", "1a", 0, 0, 0], ["Te", "1f", 0, 0.5, 0.5], ["Te", "1g", 0.5, 0, 0.5], ["Se", "1e", 0.5, 0.5, 0]]}}, "values": {"formation_energy_eV_per_atom": -1.357, "energy_above_hull_meV_per_atom": 31, "cohesive_energy_eV_per_atom": 5.01, "band_gap_eV": 0.0, "states_at_fermi_level_per_eV_per_atom": 0.64, "unenhanced_sommerfeld_coefficient_mJ_per_K2_per_mol_of_atoms": 1.52, "density_g_per_cm3": 5.94, "volume_Å3_per_atom": 26.32, "magnetic_order": "none", "formation_energy_with_spin_orbit_eV_per_atom": -1.353, "band_gap_with_spin_orbit_eV": 0.0, "states_at_fermi_level_with_spin_orbit_per_eV_per_atom": 0.64, "dimensions_of_bonding": 3, "is_polar": false, "nearest_neighbours_Å": {"Y–Cu": 2.81, "Y–Se": 2.89, "Y–Te": 3.06}, "neighbours": {"Y1": "1 Cu at 2.82 Å, 2 Se at 2.89 Å and 3 Te (2 at 3.06 and 1 at 3.15 Å)", "Y2": "2 Cu at 2.81 Å, 1 Se at 2.93 Å and 3 Te (1 at 3.06 and 2 at 3.15 Å)", "Cu": "6 Y (4 at 2.81 and 2 at 2.82 Å) [octahedron, angles 87 to 93°]", "Te1": "6 Y at 3.06 Å", "Te2": "6 Y at 3.15 Å", "Se": "6 Y (4 at 2.89 and 2 at 2.93 Å)"}, "shortest_distances_of_other_pairs_Å": {"Y–Y": 3.85}, "lowest_mixture_of_other_formulas": [{"formula": "Y6CuTe5", "space_group": "C2/m", "share_of_atoms": 0.6, "formation_energy_eV_per_atom": -1.382, "structure_is_from": "Alexandria"}, {"formula": "Y6CuSe5", "space_group": "C2/m", "share_of_atoms": 0.3, "formation_energy_eV_per_atom": -1.786, "structure_is_from": "Alexandria"}, {"formula": "YCu", "space_group": "Pnma", "share_of_atoms": 0.1, "formation_energy_eV_per_atom": -0.232, "structure_is_from": "the Materials Project"}], "energy_above_that_mixture_meV_per_atom": 31}, "notes_on_the_results": {"notes": ["Through its 3 Te and 2 Se, Y1 shares edges with 8 Y, and corners with 9 Y (Y–Se/Te–Y 83 to 180°). Through its 3 Te and 1 Se, Y2 shares edges with 5 Y, and corners with 10 Y (Y–Se/Te–Y 81 to 180°). That count leaves out Cu.", "No lower state came from starting with parallel spins."], "on_the_method": {"known_error": "On compounds with a large volume per atom in our tests, it missed measured formation enthalpies by 0.06 eV per atom and volumes by 1.7% on average. Its competing phases and elements may have used any of our builds. Put on one zero, their energies agreed within 0.13 meV per atom in nine of ten, but about one magnetic run in fifty ended in another state."}}, "run_times": {"relaxation_and_ground_state": ["The learned potential PET-MAD, first guess at the structure, which DFT may not use (8 atoms): 15 s on 4 vCPUs (AMD EPYC).", "r²SCAN+rVV10 single point, 2 runs (8 atoms): 11 s (144 k-points, light settings) and 26 s (48 k-points, spin-polarised) on 4 vCPUs (AMD EPYC).", "r²SCAN+rVV10 single point, 3 runs (8 atoms): from 7 s (144 k-points, spin-polarised, light settings) to 11 s (420 k-points) on 16 vCPUs (AMD EPYC), summing to 29 s.", "r²SCAN+rVV10 relaxation (8 atoms, 180 k-points, 5 steps): 16 s on 16 vCPUs (AMD EPYC).", "r²SCAN+rVV10 single point with band energies (8 atoms, 240 k-points, bands at 299 k-points): 17 s on 16 vCPUs (AMD EPYC).", "r²SCAN+rVV10 single point with density of states (8 atoms, 105 k-points, 840-point k-mesh for the density of states): 13 s on 16 vCPUs (AMD EPYC).", "r²SCAN+rVV10+SOC single point with density of states (8 atoms, 105 k-points, 840-point k-mesh for the density of states): 31 s on 16 vCPUs (AMD EPYC).", "Together these used 32 vCPU-minutes."]}}